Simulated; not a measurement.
{"formula": "Ba6PdAg2N", "space_group": "P2_1/c", "property": "electric field gradients and quadrupole couplings", "method": {"name": "r²SCAN", "program": "dft", "known_error": "In our tests on 74 crystals, 83 quadrupole couplings of various elements lay typically 10% from the measured ones, and within 25% four times in five, though small ones can be far off."}, "notes": ["The gradients are for atoms at rest. Vzz is the tensor's principal value of largest size. A coupling is the size of eQVzz/h, for the isotope's tabulated quadrupole moment Q (Stone, IAEA, INDC(NDS)-0833, 2021). A site's number counts its element's sites in the structure's order."], "caution": "Some of these results are doubtful; see the notes after them.", "values": {"sites": {"Ba1": {"Vzz_1e21_V_per_m2": -17.0, "asymmetry": 0.12, "isotope": "137Ba", "quadrupole_coupling_size_MHz": 97.3, "highest_NQR_line_MHz": 48.8}, "Ba2": {"Vzz_1e21_V_per_m2": -16.6, "asymmetry": 0.17, "isotope": "137Ba", "quadrupole_coupling_size_MHz": 94.7, "highest_NQR_line_MHz": 47.6}, "Ba3": {"Vzz_1e21_V_per_m2": -17.1, "asymmetry": 0.18, "isotope": "137Ba", "quadrupole_coupling_size_MHz": 97.3, "highest_NQR_line_MHz": 48.9}, "Pd": {"Vzz_1e21_V_per_m2": null}, "Ag": {"Vzz_1e21_V_per_m2": 3.16, "asymmetry": 0.67}, "N": {"Vzz_1e21_V_per_m2": 0.82, "asymmetry": 0.22, "Vzz_axis": "towards a neighbouring Ba", "isotope": "14N", "quadrupole_coupling_size_MHz": 0.407, "highest_NQR_line_MHz": 0.328}}}, "structure": {"cell": {"a": 7.77, "b": 8.413, "c": 13.69, "beta": 124.18}, "sites": [["Ba", "4e", 0.1576, 0.1759, 0.4501], ["Ba", "4e", 0.2751, 0.7088, 0.4467], ["Ba", "4e", 0.3715, 0.0265, 0.2677], ["Pd", "2a", 0, 0, 0], ["Ag", "4e", 0.2135, 0.086, 0.7491], ["N", "2d", 0.5, 0, 0.5]], "relaxed_in": "r²SCAN", "starting_structure": "a calculated one from the Alexandria database"}, "ground_state": {"method": "r²SCAN", "program": "dft", "energy_above_hull_meV_per_atom": 69, "magnetic_order": "none"}, "notes_on_the_results": {"notes": ["In 10²¹ V/m², Vzz comes out as −1.77 (asymmetry 0.53) at Pd. That isn't given as a value, since it's what is left of large parts that cancel, on which our codes have disagreed.", "By Löwdin's projections, N's p orbital along the axis of Vzz holds 1.37 electrons, and the two across it 1.39 each on average. These counts move charge from anions to cations, so they compare only between sites with like neighbours, and to about 0.03 electron. In our tests an imbalance of under 0.2 electron followed the gradient poorly.", "At Ba1, Ba2, Ba3 and Ag, a coarser mesh of k-points may change the gradient by up to a quarter, or by 0.04 × 10²¹ V/m² where it is small."]}, "run_times": {"this_property": ["r²SCAN single point with electric field gradients, 2 runs (20 atoms): 56 s (126 k-points) and 70 s (240 k-points) on 16 vCPUs (Intel Xeon).", "r²SCAN single point (20 atoms, 126 k-points): 41 s on 16 vCPUs (Intel Xeon).", "Together these used 45 vCPU-minutes."]}}